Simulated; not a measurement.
{"formula": "BiFe2InO6", "space_group": "R3", "property": "band gap", "method": {"name": "HSE06, without phonons or spin–orbit coupling, but for the values that name the coupling", "program": "dft", "known_error": "In our tests on 44 magnetic insulators of 3d metals, HSE06 missed the measured gap, mostly an edge of absorption, by 0.7 eV on average, and was usually too wide."}, "notes": ["Excitations within a partly filled d shell can absorb light far below this gap.", "That is with the moments along c, and is only an estimate, since a magnet's band edges may be other states in the two methods.", "Coordinates of k are in the reciprocal axes of the conventional cell.", "The remaining notes are on the crystal's structure and ground state.", "r²SCAN+U can choose the wrong magnetic order, or give one to a crystal that really has none."], "structure": {"cell": {"a": 5.43, "c": 13.953}, "sites": [["Bi", "3a", 0, 0, 0], ["Fe", "3a", 0, 0, 0.2253], ["Fe", "3a", 0, 0, 0.7244], ["In", "3a", 0, 0, 0.5081], ["O", "9b", 0.0527, 0.7023, 0.7912], ["O", "9b", 0.0933, 0.3506, 0.2917]], "relaxed_in": "r²SCAN+U (U = 2.5 eV on Fe)", "starting_structure": "a calculated one from the Alexandria database"}, "values": {"band_gap_eV": 2.79, "gap_type": "direct", "valence_top_at": "zone-boundary point k = (0, 0, 1.5)", "conduction_bottom_at": "zone-boundary point k = (0, 0, 1.5)", "least_direct_gap_eV": 2.79, "band_gap_with_spin_orbit_eV": 2.74, "sizes_of_the_largest_moments_within_atomic_spheres_μB": {"Fe": 3.99}}, "ground_state": {"method": "r²SCAN+U", "program": "dft", "energy_above_hull_meV_per_atom": 52, "band_gap_eV": 2.04, "band_gap_with_spin_orbit_eV": 1.99, "magnetic_order": "ferrimagnetic"}, "notes_on_the_results": {"notes": ["Both edges belong to the spin of the negative moments.", "The gap with spin–orbit coupling is HSE06's, less the 0.05 eV that the coupling takes from the gap in r²SCAN+U on this structure."]}, "run_times": {"this_property": ["HSE06 single point with band energies (10 atoms, 4×4×4 k-mesh, bands at 1 k-point, spin-polarised): 22 s on 16 vCPUs (AMD EPYC)."]}}